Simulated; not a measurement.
{"formula": "Sr2CaPt4Ga3", "space_group": "P-4m2", "property": "orbital make-up of the electronic states", "method": {"name": "r²SCAN, with Löwdin's projections of the states", "program": "our DFT code", "known_error": "In our tests on 61 crystals, our DFT code and VASP agreed within 0.05 eV on a centre and 1 point on a share nine times in ten, but another choice of orbitals often changes a share by 10 to 60% of itself, and typically moves a centre by 0.1 eV, or by 0.3 for an early metal's d and 0.7 for a metal's p."}, "notes": ["Our DFT code projects the states on free atoms' orbitals, made orthogonal by Löwdin's method, and our own script averages over energy, so counts and shares are approximate.", "A shell's centre is the mean energy of the middle 80% of its filled states, over all its element's atoms, and its marks are the means around their 10% and 90% points. Its count includes its share of the bonds, so a formally empty shell has one too.", "Energies are from the Fermi level, and states are counted down to −12 eV, or −17 for Ga 4s and Ga 4p. A shell may have gaps between its marks, so its centre is a mean and needn't be a level. Weight in a distant band can pull a mark far out, and the centre too.", "Densities of states are of both spins, and are converged to about 5%, except beside narrow peaks and in dips. Those at the Fermi level are averaged over about 0.1 eV, so beside a steep edge they take in its tail.", "The rest of the states lies in shells that aren't named, such as most elements' outer s, or in no orbital, as between the atoms. Most metals' empty p shells aren't projected on, so their neighbours' counts and shares take in part of that weight.", "The empty d shells of Sr and Ca are projected on for the shares, and not for the counts.", "The d shells of Sr and Ca are wide enough to take in part of the neighbours' states, so their weight at the Fermi level can be too high.", "These states are calculated without spin–orbit coupling, which would split Pt 5d."], "structure": {"cell": {"a": 4.372, "c": 11.059}, "sites": [["Sr", "2g", 0, 0.5, 0.2691], ["Ca", "1a", 0, 0, 0], ["Pt", "1c", 0.5, 0.5, 0.5], ["Pt", "1d", 0, 0, 0.5], ["Pt", "2g", 0, 0.5, 0.8447], ["Ga", "1b", 0.5, 0.5, 0], ["Ga", "2g", 0, 0.5, 0.6161]], "relaxed_in": "r²SCAN", "starting_structure": "a calculated one from the Alexandria database"}, "values": {"filled_shells": {"Pt 5d": {"electrons_per_atom": 9.2, "centre_eV": -3.32, "lower_mark_eV": -4.8, "upper_mark_eV": -2.3}, "Ga 4s": {"electrons_per_atom": 1.4, "centre_eV": -6.62, "lower_mark_eV": -8.5, "upper_mark_eV": -1.5}, "Ga 4p": {"electrons_per_atom": 2.4, "centre_eV": -3.05, "lower_mark_eV": -5.4, "upper_mark_eV": -0.4}}, "states_at_the_fermi_level_per_eV_per_atom": 0.49, "mean_states_per_eV_per_atom_in_ranges_from_the_fermi_level": {"−1.5 to 0 eV": 0.33, "−0.3 to 0 eV": 0.52, "0 to 0.3 eV": 0.48, "0 to 1.5 eV": 0.5}, "shares_at_the_fermi_level_percent": {"Ga 4p": 33, "Pt 5d": 29, "Sr 4d": 15, "Ca 3d": 5, "Ga 4s": 4, "the rest": 15}, "states_at_the_fermi_level_per_eV_per_atom_of_its_element": {"Sr 4d": 0.36, "Ca 3d": 0.27, "Pt 5d": 0.35, "Ga 4s": 0.058, "Ga 4p": 0.53}}, "ground_state": {"method": "r²SCAN", "program": "our DFT code", "energy_above_hull_meV_per_atom": 60, "magnetic_order": "none"}, "notes_on_the_results": {"notes": ["Within 1.5 eV of the Fermi level the density of states, per eV and atom and averaged over about 0.1 eV, is highest (0.62) at +1.35 eV. Within 1.5 eV of the Fermi level it is lowest (0.15) at −0.95 eV."]}, "run_times": {"this_property": ["Our DFT code, r²SCAN single point with density of states, 2 runs (10 atoms, 256 k-points, 1,350-point k-mesh for the density of states): 37 to 38 s each on 16 vCPUs (AMD EPYC).", "Of these, the runs added for the analysis of the shells (methods run: r²SCAN) used 9.9 vCPU-minutes.", "Of these, the runs added for the analysis of the Fermi level (methods run: r²SCAN) used 10 vCPU-minutes.", "A calculation may also rest on runs that weren't added for it."]}}